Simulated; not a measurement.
{"series": "Selective deposition: each precursor on GaN(0001), with OH on three in four of the top Ga atoms and H₂O on the rest", "what_changes": "the precursor", "about": "These values are gathered from the members' own records, and the series may have further members that aren't given here. A pair of members is compared in the methods that have both. The methods disagree on it if two put it in opposite orders, each by more than any stated margin, and it's otherwise too close to tell if one is within that margin. Signs are counted likewise. A percentage is null where the mean size is within the margin. Agreement between methods doesn't show that they're right.", "quantities": [{"quantity": "the whole molecule's adsorption energy, in eV", "methods_and_checks": ["Plane-wave PAW DFT on slabs in the DFT code. Learned potentials proposed the structures, r²SCAN+rVV10 converged them, and any other method is a single point on those. Energies have no zero-point terms. The fastest of the searched reactions is taken for each member, by transition-state theory at 250 °C and 10 Pa, so its sort can change along the series. No rate can exceed the gas's collisions with a site. A star marks what is bound to the surface, and an amorphous face is one small patch, whose sites may not be typical. A product can fall back until its by-product leaves, or until a further step uses it up, which is assumed to take a second. An H atom that splits off an arriving molecule on a metal is assumed not to return. This method's transition states missed our check against measurements: r²SCAN+rVV10 put 18 of 19, mostly of small molecules on silicon and metals, lower against the gas than experiments do, and was off by 0.38 eV on average (76% of their mean size, or 3.7 decades in a rate at 250 °C), and rev-vdW-DF2 by 0.30 eV (59%). A second check judged r²SCAN+rVV10's mean errors by pass marks that we fixed beforehand. Its measurements are mostly of small molecules, and its desorptions mostly of weakly bound ones, near 200 K. The 55 free-energy barriers to desorption from metals were 22% off, mostly too high, which passes, but is no better than guessing one value for all (rev-vdW-DF2 was 30% off, mostly too low, and misses). Without Au and Ag r²SCAN+rVV10's error is 32%, which would miss. The 31 on bare oxides and graphite were 18% off, which passes (rev-vdW-DF2 was 29% off, and misses). The 20 prefactors of desorption were 1.5 decades off, mostly too high, which only just passes, but is no better than guessing one value for all. The 16 free-energy barriers to a first reaction on metals were 26% off, mostly too low, which misses (rev-vdW-DF2 was 26% off, mostly too low, and misses). The 14 free-energy barriers to a layer's decomposition on metals were 51% off, mostly too high, which misses, and is no better than guessing one value for all (rev-vdW-DF2 was 50% off, and misses). The worst was four times too high, in a perfect layer that left its fragments no free site, and 3 more layers gave no value. The 10 chances that a precursor reacts at a collision were 4.2 decades off, too high in 8, which misses, and is no better than guessing one value for all (rev-vdW-DF2 was 4.0 decades off, too high in 8, and misses). About half of those references are our estimates from the dose that saturates a face, whereas the calculation is for its best site. The 12 chances that H₂ or CH₄ reacts at a collision with a metal were 1.6 decades off, too high in 12, which passes (rev-vdW-DF2 was 1.0 decades off, too high in 10, and passes). The 43 full layers' densities were 27% off, which misses. On metals the outcome was right for 42 of 43 molecules that react on heating, and 18 of 27 that leave whole, which misses. Another 5 of its slowest cases hadn't ended. No rate was checked for a precursor of Mo, Ru or Hf, on a native oxide, or for any precursor on a layer. These are calculated steps on ideal slabs, and no forecast of whether or where a film grows, even where the methods agree. A rule that we built on such steps called 22 of 50 published cases of selective deposition rightly (44%), where always saying “no selectivity” gets 25."], "members": [{"member": "Hf(NMe₂)₄ [tetrakis(dimethylamido)hafnium]", "note": "The search for poses also met a reacted state (Hf(NMe₂)₄ → HfC₈H₂₄N₄(H₂)*, with what it took from the face in brackets) at about -3.1 eV in r²SCAN+rVV10, below the bound molecule and every product on the surface that is given. No path to it is given, so the molecule may be held more firmly than these values and rates suggest.", "r²SCAN+rVV10": -1.1, "rev-vdW-DF2": -0.78, "optB88-vdW": -1.16, "HSE06-D3(BJ)": -1.0}, {"member": "Mo(CO)₆ [hexacarbonylmolybdenum]", "r²SCAN+rVV10": -0.44, "rev-vdW-DF2": -0.33, "optB88-vdW": -0.51, "HSE06-D3(BJ)": -0.47, "ωB97M-V": -0.43}, {"member": "MoCl₅ [molybdenum pentachloride]", "note": "3 of the face's protons moved to, or well towards, another atom under the bound molecule. The binding includes that, and no barrier to it was searched for. The search for poses also met a reacted state (MoCl₅ → MoCl₄(O)* + Cl*, with what it took from the face in brackets) at about -2.3 eV in r²SCAN+rVV10, below the bound molecule and every product on the surface that is given. No path to it is given, so the molecule may be held more firmly than these values and rates suggest.", "r²SCAN+rVV10": -1.94, "rev-vdW-DF2": -1.69, "optB88-vdW": -1.85, "HSE06-D3(BJ)": -2.2}, {"member": "MoF₆ [molybdenum hexafluoride]", "note": "3 of the face's protons moved to, or well towards, another atom under the bound molecule. The binding includes that, and no barrier to it was searched for.", "r²SCAN+rVV10": -1.72, "rev-vdW-DF2": -1.33, "optB88-vdW": -1.49, "HSE06-D3(BJ)": -1.67, "ωB97M-V": -1.58}, {"member": "MoO₂Cl₂ [dichlorodioxomolybdenum]", "note": "The face has rearranged under the bound molecule, in that 1 of its Ga–O and 3 of its O–H bonds parted. The binding includes that, and no barrier to it was searched for.", "r²SCAN+rVV10": -1.63, "rev-vdW-DF2": -1.14, "optB88-vdW": -1.31, "HSE06-D3(BJ)": -1.64, "ωB97M-V": -1.47}, {"member": "Ru(EtCp)₂ [bis(ethylcyclopentadienyl)ruthenium]", "r²SCAN+rVV10": -0.84, "rev-vdW-DF2": -0.68, "optB88-vdW": -1.0, "HSE06-D3(BJ)": -0.85, "ωB97M-V": -0.88}, {"member": "RuO₄ [ruthenium tetroxide]", "r²SCAN+rVV10": -0.47, "rev-vdW-DF2": -0.32, "optB88-vdW": -0.44, "HSE06-D3(BJ)": -0.45}]}, {"quantity": "the energy of the fastest reaction's top, from the reactants, in eV", "methods_and_checks": ["Plane-wave PAW DFT on slabs in the DFT code. Learned potentials proposed the structures, r²SCAN+rVV10 converged them, and any other method is a single point on those. Energies have no zero-point terms. The fastest of the searched reactions is taken for each member, by transition-state theory at 250 °C and 10 Pa, so its sort can change along the series. No rate can exceed the gas's collisions with a site. A star marks what is bound to the surface, and an amorphous face is one small patch, whose sites may not be typical. A product can fall back until its by-product leaves, or until a further step uses it up, which is assumed to take a second. An H atom that splits off an arriving molecule on a metal is assumed not to return. This method's transition states missed our check against measurements: r²SCAN+rVV10 put 18 of 19, mostly of small molecules on silicon and metals, lower against the gas than experiments do, and was off by 0.38 eV on average (76% of their mean size, or 3.7 decades in a rate at 250 °C), and rev-vdW-DF2 by 0.30 eV (59%). A second check judged r²SCAN+rVV10's mean errors by pass marks that we fixed beforehand. Its measurements are mostly of small molecules, and its desorptions mostly of weakly bound ones, near 200 K. The 55 free-energy barriers to desorption from metals were 22% off, mostly too high, which passes, but is no better than guessing one value for all (rev-vdW-DF2 was 30% off, mostly too low, and misses). Without Au and Ag r²SCAN+rVV10's error is 32%, which would miss. The 31 on bare oxides and graphite were 18% off, which passes (rev-vdW-DF2 was 29% off, and misses). The 20 prefactors of desorption were 1.5 decades off, mostly too high, which only just passes, but is no better than guessing one value for all. The 16 free-energy barriers to a first reaction on metals were 26% off, mostly too low, which misses (rev-vdW-DF2 was 26% off, mostly too low, and misses). The 14 free-energy barriers to a layer's decomposition on metals were 51% off, mostly too high, which misses, and is no better than guessing one value for all (rev-vdW-DF2 was 50% off, and misses). The worst was four times too high, in a perfect layer that left its fragments no free site, and 3 more layers gave no value. The 10 chances that a precursor reacts at a collision were 4.2 decades off, too high in 8, which misses, and is no better than guessing one value for all (rev-vdW-DF2 was 4.0 decades off, too high in 8, and misses). About half of those references are our estimates from the dose that saturates a face, whereas the calculation is for its best site. The 12 chances that H₂ or CH₄ reacts at a collision with a metal were 1.6 decades off, too high in 12, which passes (rev-vdW-DF2 was 1.0 decades off, too high in 10, and passes). The 43 full layers' densities were 27% off, which misses. On metals the outcome was right for 42 of 43 molecules that react on heating, and 18 of 27 that leave whole, which misses. Another 5 of its slowest cases hadn't ended. No rate was checked for a precursor of Mo, Ru or Hf, on a native oxide, or for any precursor on a layer. These are calculated steps on ideal slabs, and no forecast of whether or where a film grows, even where the methods agree. A rule that we built on such steps called 22 of 50 published cases of selective deposition rightly (44%), where always saying “no selectivity” gets 25."], "members": [{"member": "Hf(NMe₂)₄ [tetrakis(dimethylamido)hafnium]", "note": "O–H* + Hf(NMe₂)₄ → O–Hf(NMe₂)₃* + HNMe₂, with further changes of bonds. Another proposed path, which might be lower, came to nothing in DFT. Bonds other than its own changed too, and the energies include that. The search for poses also met a reacted state (Hf(NMe₂)₄ → HfC₈H₂₄N₄(H₂)*, with what it took from the face in brackets) at about -3.1 eV in r²SCAN+rVV10, below the bound molecule and every product on the surface that is given. No path to it is given, so the molecule may be held more firmly than these values and rates suggest.", "r²SCAN+rVV10": -0.8, "rev-vdW-DF2": -0.49, "optB88-vdW": -0.84, "HSE06-D3(BJ)": -0.69}, {"member": "Mo(CO)₆ [hexacarbonylmolybdenum]", "note": "Mo(CO)₆ → Mo(CO)₅* + CO.", "rev-vdW-DF2": 1.11, "optB88-vdW": 0.84, "HSE06-D3(BJ)": 0.91, "ωB97M-V": 0.89}, {"member": "MoCl₅ [molybdenum pentachloride]", "note": "O–H* + MoCl₅ → O–MoCl₄* + HCl. 3 of the face's protons moved to, or well towards, another atom under the bound molecule. The binding includes that, and no barrier to it was searched for. The search for poses also met a reacted state (MoCl₅ → MoCl₄(O)* + Cl*, with what it took from the face in brackets) at about -2.3 eV in r²SCAN+rVV10, below the bound molecule and every product on the surface that is given. No path to it is given, so the molecule may be held more firmly than these values and rates suggest.", "r²SCAN+rVV10": -0.76, "rev-vdW-DF2": -0.52, "optB88-vdW": -0.7, "HSE06-D3(BJ)": -0.98, "ωB97M-V": -0.66}, {"member": "MoF₆ [molybdenum hexafluoride]", "note": "O–H* + MoF₆ → O–MoF₅* + HF. In r²SCAN+rVV10 its products lie 0.71 eV above that top, which can matter more to its rate. 3 of the face's protons moved to, or well towards, another atom under the bound molecule. The binding includes that, and no barrier to it was searched for.", "r²SCAN+rVV10": -1.12, "rev-vdW-DF2": -0.8, "optB88-vdW": -0.96, "HSE06-D3(BJ)": -1.19, "ωB97M-V": -0.99}, {"member": "MoO₂Cl₂ [dichlorodioxomolybdenum]", "note": "O–H* + MoO₂Cl₂ → O–MoO₂Cl* + HCl. Another reaction is quicker, but mostly turns back (O–H* + MoO₂Cl₂ → O–MoOCl₂(OH)*). The face has rearranged under the bound molecule, in that 1 of its Ga–O and 3 of its O–H bonds parted. The binding includes that, and no barrier to it was searched for.", "r²SCAN+rVV10": -0.52, "rev-vdW-DF2": -0.12, "optB88-vdW": -0.24, "HSE06-D3(BJ)": -0.54, "ωB97M-V": -0.22}, {"member": "Ru(EtCp)₂ [bis(ethylcyclopentadienyl)ruthenium]", "note": "O–H* + Ru(EtCp)₂ → O–Ru(EtCp)* + EtCpH. Another proposed path, which might be lower, came to nothing in DFT.", "r²SCAN+rVV10": 1.56, "rev-vdW-DF2": 1.74, "optB88-vdW": 1.27, "HSE06-D3(BJ)": 1.78}, {"member": "RuO₄ [ruthenium tetroxide]", "note": "O–H* + RuO₄ → O–RuO₃(OH)*. Another proposed path, which might be lower, came to nothing in DFT. ", "r²SCAN+rVV10": 0.56, "rev-vdW-DF2": 0.66, "optB88-vdW": 0.55, "HSE06-D3(BJ)": 0.67}]}, {"quantity": "the fastest reaction's barrier from the bound molecule, in eV"}, {"quantity": "the fastest reaction's effective free-energy barrier G at 250 °C and 10 Pa, in eV, such that its rate for a site is (kT/h) exp(−G/kT)"}]}